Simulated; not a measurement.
{"formula": "TaRhPd6", "space_group": "I4/mmm", "property": "electric field gradients and quadrupole couplings", "method": {"name": "r²SCAN", "program": "our DFT code", "known_error": "In our tests on 74 crystals, 83 quadrupole couplings of various elements lay typically 10% from the measured ones, and within 25% four times in five, though small ones can be far off."}, "notes": ["The gradients are for atoms at rest. Vzz is the tensor's principal value of largest size. A coupling is the size of eQVzz/h, for the isotope's tabulated quadrupole moment Q (Stone, IAEA, INDC(NDS)-0833, 2021). A site's number counts its element's sites in the structure's order.", "Spin–orbit coupling is left out, which can move the gradients at and beside Ta. In our tests it moved some heavy elements' by next to nothing, and Bi's in Bi₂Se₃ by over half."], "caution": "Some of these results are doubtful; see the notes after them.", "structure": {"cell": {"a": 3.909, "c": 15.65}, "sites": [["Ta", "2a", 0, 0, 0], ["Rh", "2b", 0, 0, 0.5], ["Pd", "4e", 0, 0, 0.252], ["Pd", "8g", 0, 0.5, 0.121]], "relaxed_in": "r²SCAN", "starting_structure": "a calculated one from the Alexandria database"}, "values": {"sites": {"Ta": {"Vzz_1e21_V_per_m2": -2.2, "asymmetry": 0.0, "isotope": "181Ta", "quadrupole_coupling_size_MHz": 169, "highest_NQR_line_MHz": 36.1}, "Rh": {"Vzz_1e21_V_per_m2": -3.9, "asymmetry": 0.0}, "Pd1": {"Vzz_1e21_V_per_m2": 0.19, "asymmetry": 0.0, "Vzz_axis": "along c", "isotope": "105Pd", "quadrupole_coupling_size_MHz": 3.1, "highest_NQR_line_MHz": 0.93}, "Pd2": {"Vzz_1e21_V_per_m2": -4.07, "asymmetry": 0.36, "Vzz_axis": "at right angles to c", "isotope": "105Pd", "quadrupole_coupling_size_MHz": 64.9, "highest_NQR_line_MHz": 19.0}}}, "ground_state": {"method": "r²SCAN", "program": "our DFT code", "energy_above_hull_meV_per_atom": 30, "magnetic_order": "none"}, "notes_on_the_results": {"notes": ["By Löwdin's projections, Pd1's d orbitals hold 9.34 electrons, and dxy + dx²−y² − (dxz + dyz)/2 − dz² is −0.03, with z along the axis of Vzz; Pd2's d orbitals hold 9.25 electrons, and dxy + dx²−y² − (dxz + dyz)/2 − dz² is −0.03, with z along the axis of Vzz. These counts move charge from anions to cations, so they compare only between sites with like neighbours, and to about 0.03 electron. A positive imbalance makes Vzz more positive, but uneven p orbitals, which aren't counted, often outweigh it.", "The gradient at Pd1 and Pd2 is what is left of large parts that cancel. In our repeats of gradients over 0.3 × 10²¹ V/m² that passed our other checks, our DFT code's and VASP's sizes differed by over a quarter at 3 of 36 sites of Pd and 12 of 55 of Pt.", "At Ta and Rh, a coarser mesh of k-points may change the gradient by up to a quarter, or by 0.04 × 10²¹ V/m² where it is small."]}, "run_times": {"this_property": ["Our DFT code, r²SCAN single point with electric field gradients (8 atoms, 3,456 k-points): 17 s on 16 vCPUs (AMD EPYC).", "Our DFT code, r²SCAN single point with electric field gradients (8 atoms, 1,600 k-points): 30 s on 4 vCPUs (AMD EPYC).", "Our DFT code, r²SCAN single point (8 atoms, 800 k-points): 24 s on 4 vCPUs (AMD EPYC).", "Together these used 8.1 vCPU-minutes."]}}